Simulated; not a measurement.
{"formula": "CaPt2ZnSi2", "space_group": "P-3m1", "property": "orbital make-up of the electronic states", "method": {"name": "r²SCAN, with Löwdin's projections of the states", "program": "our DFT code", "known_error": "In our tests on 61 crystals, our DFT code and VASP agreed within 0.05 eV on a centre and 1 point on a share nine times in ten, but another choice of orbitals often changes a share by 10 to 60% of itself, and typically moves a centre by 0.1 eV, or by 0.3 for an early metal's d and 0.7 for a metal's p."}, "notes": ["Our DFT code projects the states on free atoms' orbitals, made orthogonal by Löwdin's method, and our own script averages over energy, so counts and shares are approximate.", "A shell's centre is the mean energy of the middle 80% of its filled states, over all its element's atoms, and its marks are the means around their 10% and 90% points. Its count includes its share of the bonds, so a formally empty shell has one too.", "In our tests against measurement (in arXiv:1505.05245 and arXiv:2007.11150), r²SCAN put the d states of Zn and Cd 1.6 to 3.2 eV too high.", "Energies are from the Fermi level, and states are counted down to −12 eV, or −17 for Zn 3d and Si 3p. A shell may have gaps between its marks, so its centre is a mean and needn't be a level. Weight in a distant band can pull a mark far out, and the centre too.", "Densities of states are of both spins, and are converged to about 5%, except beside narrow peaks and in dips. Those at the Fermi level are averaged over about 0.1 eV, so beside a steep edge they take in its tail.", "The rest of the states lies in shells that aren't named, such as most elements' outer s, or in no orbital, as between the atoms. Most metals' empty p shells aren't projected on, so their neighbours' counts and shares take in part of that weight.", "The empty d shell of Ca is projected on for the shares, and not for the counts.", "The d shell of Ca is wide enough to take in part of the neighbours' states, so its weight at the Fermi level can be too high.", "These states are calculated without spin–orbit coupling, which would split Pt 5d."], "structure": {"cell": {"a": 4.171, "c": 6.981}, "sites": [["Ca", "1a", 0, 0, 0], ["Pt", "2d", "1/3", "2/3", 0.3171], ["Zn", "1b", 0, 0, 0.5], ["Si", "2d", "1/3", "2/3", 0.7004]], "relaxed_in": "r²SCAN", "starting_structure": "a calculated one from the Alexandria database"}, "values": {"filled_shells": {"Pt 5d": {"electrons_per_atom": 9.1, "centre_eV": -4.33, "lower_mark_eV": -6.7, "upper_mark_eV": -2.4}, "Zn 3d": {"electrons_per_atom": 10.0, "centre_eV": -8.06, "lower_mark_eV": -8.5, "upper_mark_eV": -7.0}, "Si 3p": {"electrons_per_atom": 3.3, "centre_eV": -4.04, "lower_mark_eV": -7.6, "upper_mark_eV": -0.7}}, "states_at_the_fermi_level_per_eV_per_atom": 0.28, "mean_states_per_eV_per_atom_in_ranges_from_the_fermi_level": {"−1.5 to 0 eV": 0.34, "−0.3 to 0 eV": 0.3, "0 to 0.3 eV": 0.3, "0 to 1.5 eV": 0.32}, "shares_at_the_fermi_level_percent": {"Si 3p": 44, "Pt 5d": 22, "Ca 3d": 14, "Zn 3d": 1, "the rest": 19}, "states_at_the_fermi_level_per_eV_per_atom_of_its_element": {"Ca 3d": 0.23, "Pt 5d": 0.19, "Zn 3d": 0.016, "Si 3p": 0.36}}, "ground_state": {"method": "r²SCAN", "program": "our DFT code", "energy_above_hull_meV_per_atom": 82, "magnetic_order": "none"}, "notes_on_the_results": {"notes": ["Within 1.5 eV of the Fermi level the density of states, per eV and atom and averaged over about 0.1 eV, is highest (0.41) at −1.10 eV. Within 1.5 eV of the Fermi level it is lowest (0.28) at −1.40 eV."]}, "run_times": {"this_property": ["Our DFT code, r²SCAN single point with density of states, 2 runs (6 atoms, 500 k-points, 3,240-point k-mesh for the density of states): 9 to 10 s each on 16 vCPUs.", "Of these, the runs added for the analysis of the shells (methods run: r²SCAN) used 2.4 vCPU-minutes.", "Of these, the runs added for the analysis of the Fermi level (methods run: r²SCAN) used 2.7 vCPU-minutes.", "A calculation may also rest on runs that weren't added for it."]}}